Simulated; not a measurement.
{"formula": "Sc2Rh5BeB2", "space_group": "P4/mbm", "property": "Bader charges", "method": {"name": "r²SCAN, with Bader's analysis of the density", "program": "our DFT code", "known_error": "In our tests on over 100 crystals, our DFT code's and VASP's mean charges of an element differed by 0.01 e in the median, and by about 0.3 e at most, in perchlorates, where our DFT code's match a calculation with all the electrons."}, "notes": ["Sites are numbered by element in the order of the structure's list, and are given only where an element's atoms differ by 0.05 e or more.", "A Bader charge is not an oxidation state: in a salt it's usually smaller, and in an alloy it also counts how the atoms share the space.", "Our own script averages the atoms' charges, and gives any maximum of the density on a bond between two like atoms of a non-metal or metalloid to those atoms.", "Electrons between the atoms, as in an electride, count as an atom's unless the density has a maximum there."], "structure": {"cell": {"a": 9.167, "c": 2.976}, "sites": [["Sc", "4g", 0.1753, 0.6753, 0], ["Rh", "2c", 0, 0.5, 0.5], ["Rh", "8j", 0.069, 0.2099, 0.5], ["Be", "2a", 0, 0, 0], ["B", "4g", 0.372, 0.872, 0]], "relaxed_in": "r²SCAN", "starting_structure": "a calculated one from the Materials Cloud three-dimensional crystals database, as copied in the data set Massive Atomic Diversity"}, "values": {"mean_charges_e": {"Sc": 1.62, "Rh": -0.87, "Be": 1.34, "B": -0.12}, "charges_of_unlike_sites_e": {"Rh1": -0.61, "Rh2": -0.94}, "mean_basin_volumes_Å3": {"Sc": 9.5, "Rh": 17.6, "Be": 3.4, "B": 7.3}}, "ground_state": {"method": "r²SCAN", "program": "our DFT code", "energy_above_hull_meV_per_atom": 0, "magnetic_order": "none"}, "run_times": {"this_property": ["Our DFT code, r²SCAN single point with Bader charges (20 atoms, 352 k-points): 23 s on 16 vCPUs (AMD EPYC)."]}}